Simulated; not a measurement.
{"series": "Crystals of Cu with 2 ligands bound by 1 N and 1 O", "what_changes": "the ligands, or the crystal's form", "about": "These values are gathered from the members' own records, and the series may have further members that aren't given here. A pair of members is compared in the methods that have both. The methods disagree on it if two put it in opposite orders, each by more than any stated margin, and it's otherwise too close to tell if one is within that margin. Signs are counted likewise. A percentage is null where the mean size is within the margin. Agreement between methods doesn't show that they're right.", "quantities": [{"quantity": "the static energy of sublimation, in kJ/mol", "methods_and_checks": ["Plane-wave PAW DFT in VASP 6.6.1, at 520 eV, without spin–orbit coupling. rev-vdW-DF2 relaxed the crystal, with its cell and in its starting symmetry unless a mode at Γ proved clearly unstable, and the free molecule. r²SCAN-D4, r²SCAN+rVV10 and, in all but the dearest crystals, PBE0-D4 are single points on those structures. The compound is taken to stay this crystal and to evaporate whole: melting, other crystal forms, the loss of a ligand and decomposition weren't calculated, so a value doesn't show that it can be sublimed. In a check against measurements, rev-vdW-DF2 met our marks for enthalpies and temperatures, but missed our mark for changes between like compounds. They're mostly halides, carbonyls, cyclopentadienyls and β-diketonates, with no amide or alkoxide. Some vibrations, single points and gases' shapes were redone after its first scores. On 69 measured crystals the enthalpy's mean error was 13% in rev-vdW-DF2, 13% in r²SCAN-D4, 19% in r²SCAN+rVV10 and 11% in PBE0-D4, with biases of +8%, +3%, +17% and +3%. Part of that is the measurements', as two of one compound differ by 13% on average, in the 39 that have several. In rev-vdW-DF2 the change between 92 like pairs was off by 14 kJ/mol (81% of its mean size), with the right sign in 40 of the 53 changes of 10 kJ/mol or more. On 29, the kelvins at which a measured pressure is reached were off by 8%, 12%, 8% and 12%, in that order of methods, and the pressures by a mean 1.0, 1.6, 1.0 and 1.7 powers of ten. For the 16 metal-organics, hypothetical packings included, log10 of the calculated pressure over the measured one averaged +1.2, +1.9, +0.1 and +2.4, and 9 M(acac)3's entropies of sublimation were 12 to 20% too high, which r²SCAN+rVV10's high enthalpies offset. Hypothetical packings were off by 24% in 25 enthalpies and 15% in 6 temperatures, in rev-vdW-DF2. The worst temperature, ZrBr4's, was off by -44%."], "members": [{"member": "Cu(C8H14NO)2 (C8H14NO is CC([O-])=CC(C)=NC(C)C) in C2/c, COD 4000900", "rev-vdW-DF2": 126.4, "r²SCAN-D4": 115.2, "r²SCAN+rVV10": 129.5, "PBE0-D4": 110.4}, {"member": "Cu(C10H12NO)2 (C10H12NO is CC(C)N=c1cccccc1[O-]) in P4_12_12, COD 4082933", "rev-vdW-DF2": 152.2, "r²SCAN-D4": 146.4, "r²SCAN+rVV10": 161.3, "PBE0-D4": 142.5}, {"member": "Cu(C8H5F3NO)2 (C8H5F3NO is [O-]C(=Cc1ccccn1)C(F)(F)F) in P-1, COD 7239537", "rev-vdW-DF2": 142.5, "r²SCAN-D4": 146.1, "r²SCAN+rVV10": 164.9, "PBE0-D4": 139.2}, {"member": "Cu(C7H10F6NO)2 (C7H10F6NO is CNC(C)CC([O-])(C(F)(F)F)C(F)(F)F) in P2/c, COD 4309678", "rev-vdW-DF2": 123.4, "r²SCAN-D4": 115.1, "r²SCAN+rVV10": 138.7, "PBE0-D4": 106.3}, {"member": "Cu(C7H10F6NO2)2 (C7H10F6NO2 is COCCNCC([O-])(C(F)(F)F)C(F)(F)F) in P-1, COD 7204480", "rev-vdW-DF2": 160.6, "r²SCAN-D4": 150.0, "r²SCAN+rVV10": 178.9}], "agreement": {"margin": 2.0, "all methods": {"on_each_member's_sign": {"agree": 5, "disagree": 0}, "on_each_pair's_order": {"agree": 8, "disagree": 2}}, "r²SCAN-D4 against rev-vdW-DF2": {"on_each_member's_sign": {"agree": 5, "disagree": 0}, "on_each_pair's_order": {"agree": 8, "disagree": 0, "too_close_to_tell": 2}, "mean_difference": -6.46, "mean_absolute_difference_as_percent_of_the_mean_size": 5.6, "mean_absolute_difference_in_changes_between_members_as_percent_of_their_mean_size": 34.3}, "r²SCAN+rVV10 against rev-vdW-DF2": {"on_each_member's_sign": {"agree": 5, "disagree": 0}, "on_each_pair's_order": {"agree": 8, "disagree": 2}, "mean_difference": 13.6, "mean_absolute_difference_as_percent_of_the_mean_size": 9.7, "mean_absolute_difference_in_changes_between_members_as_percent_of_their_mean_size": 47.7}, "PBE0-D4 against rev-vdW-DF2": {"on_each_member's_sign": {"agree": 4, "disagree": 0}, "on_each_pair's_order": {"agree": 6, "disagree": 0}, "mean_difference": -11.5, "mean_absolute_difference_as_percent_of_the_mean_size": 8.5, "mean_absolute_difference_in_changes_between_members_as_percent_of_their_mean_size": 46.5}}}, {"quantity": "the temperature at which the crystal's vapour pressure is 133 Pa, in K", "methods_and_checks": ["Plane-wave PAW DFT in VASP 6.6.1, at 520 eV, without spin–orbit coupling. rev-vdW-DF2 relaxed the crystal, with its cell and in its starting symmetry unless a mode at Γ proved clearly unstable, and the free molecule. r²SCAN-D4, r²SCAN+rVV10 and, in all but the dearest crystals, PBE0-D4 are single points on those structures. The compound is taken to stay this crystal and to evaporate whole: melting, other crystal forms, the loss of a ligand and decomposition weren't calculated, so a value doesn't show that it can be sublimed. Every method shares rev-vdW-DF2's harmonic vibrations. The crystal has no thermal expansion or disorder, which overstates the entropy of sublimation and the pressure. The gas is ideal, with one conformer and any mirror image. Above its melting point the real pressure is the liquid's, which is lower. In a check against measurements, rev-vdW-DF2 met our marks for enthalpies and temperatures, but missed our mark for changes between like compounds. They're mostly halides, carbonyls, cyclopentadienyls and β-diketonates, with no amide or alkoxide. Some vibrations, single points and gases' shapes were redone after its first scores. On 69 measured crystals the enthalpy's mean error was 13% in rev-vdW-DF2, 13% in r²SCAN-D4, 19% in r²SCAN+rVV10 and 11% in PBE0-D4, with biases of +8%, +3%, +17% and +3%. Part of that is the measurements', as two of one compound differ by 13% on average, in the 39 that have several. In rev-vdW-DF2 the change between 92 like pairs was off by 14 kJ/mol (81% of its mean size), with the right sign in 40 of the 53 changes of 10 kJ/mol or more. On 29, the kelvins at which a measured pressure is reached were off by 8%, 12%, 8% and 12%, in that order of methods, and the pressures by a mean 1.0, 1.6, 1.0 and 1.7 powers of ten. For the 16 metal-organics, hypothetical packings included, log10 of the calculated pressure over the measured one averaged +1.2, +1.9, +0.1 and +2.4, and 9 M(acac)3's entropies of sublimation were 12 to 20% too high, which r²SCAN+rVV10's high enthalpies offset. Hypothetical packings were off by 24% in 25 enthalpies and 15% in 6 temperatures, in rev-vdW-DF2. The worst temperature, ZrBr4's, was off by -44%."], "members": [{"member": "Cu(C8H14NO)2 (C8H14NO is CC([O-])=CC(C)=NC(C)C) in C2/c, COD 4000900", "rev-vdW-DF2": 426.0, "r²SCAN-D4": 386.0, "r²SCAN+rVV10": 436.0, "PBE0-D4": 369.0}, {"member": "Cu(C10H12NO)2 (C10H12NO is CC(C)N=c1cccccc1[O-]) in P4_12_12, COD 4082933", "rev-vdW-DF2": 483.0, "r²SCAN-D4": 464.0, "r²SCAN+rVV10": 513.0, "PBE0-D4": 451.0}, {"member": "Cu(C8H5F3NO)2 (C8H5F3NO is [O-]C(=Cc1ccccn1)C(F)(F)F) in P-1, COD 7239537", "rev-vdW-DF2": 444.0, "r²SCAN-D4": 456.0, "r²SCAN+rVV10": 518.0, "PBE0-D4": 434.0}, {"member": "Cu(C7H10F6NO)2 (C7H10F6NO is CNC(C)CC([O-])(C(F)(F)F)C(F)(F)F) in P2/c, COD 4309678", "rev-vdW-DF2": 431.0, "r²SCAN-D4": 400.0, "r²SCAN+rVV10": 489.0, "PBE0-D4": 368.0}, {"member": "Cu(C7H10F6NO2)2 (C7H10F6NO2 is COCCNCC([O-])(C(F)(F)F)C(F)(F)F) in P-1, COD 7204480", "rev-vdW-DF2": 479.0, "r²SCAN-D4": 446.0, "r²SCAN+rVV10": 537.0}], "agreement": {"margin": 5.0, "all methods": {"on_each_member's_sign": {"agree": 5, "disagree": 0}, "on_each_pair's_order": {"agree": 6, "disagree": 2, "too_close_to_tell": 2}}, "r²SCAN-D4 against rev-vdW-DF2": {"on_each_member's_sign": {"agree": 5, "disagree": 0}, "on_each_pair's_order": {"agree": 7, "disagree": 1, "too_close_to_tell": 2}, "mean_difference": -22.2, "mean_absolute_difference_as_percent_of_the_mean_size": 6.0, "mean_absolute_difference_in_changes_between_members_as_percent_of_their_mean_size": 72.8}, "r²SCAN+rVV10 against rev-vdW-DF2": {"on_each_member's_sign": {"agree": 5, "disagree": 0}, "on_each_pair's_order": {"agree": 7, "disagree": 0, "too_close_to_tell": 3}, "mean_difference": 46.0, "mean_absolute_difference_as_percent_of_the_mean_size": 10.2, "mean_absolute_difference_in_changes_between_members_as_percent_of_their_mean_size": 96.3}, "PBE0-D4 against rev-vdW-DF2": {"on_each_member's_sign": {"agree": 4, "disagree": 0}, "on_each_pair's_order": {"agree": 5, "disagree": 0, "too_close_to_tell": 1}, "mean_difference": -40.5, "mean_absolute_difference_as_percent_of_the_mean_size": 9.1, "mean_absolute_difference_in_changes_between_members_as_percent_of_their_mean_size": 100.0}}}]}